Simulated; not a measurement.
{"formula": "PdGa6Ge2", "space_group": "P-62m", "property": "optical response and colour of a metal", "method": {"name": "r²SCAN", "program": "dft", "known_error": "In our tests on 21 metals, its reflectance near 633 nm missed the measured one by 4 percentage points in the median, but by 19 to 28 in copper, TiN and AuAl₂, and in an earlier test by 38 in VN."}, "notes": ["The spectrum is that of independent particles, without local fields or spin–orbit coupling. The free electrons' damping isn't calculated, but taken as 0.1 eV. The transitions between bands are smeared by 0.1 eV, and their lifetimes, which would smooth peaks and dips, are left out.", "A reflectance is a flat surface's at normal incidence, and the colour is that of its mirror reflection in daylight. They and ε are means over polarisations. The film is free-standing and has that mean ε, and the sunlight is AM1.5G. The sphere is far smaller than the wavelength, and a value for a range is a mean over photon energy.", "The lowest plasmon is taken as the first energy at which ε₁ rises through zero with an ε₂ under 2, or under 5 if that zero is sharp. The strongest peak of energy loss can lie far higher. Over 8 eV ε₁ often grazes zero, so the plasmon can be many eV wide, and another zero could have counted. Its energy hasn't been tested against measurement."], "values": {"unscreened_plasma_energy_of_free_electrons_eV": 6.1, "least_unscreened_plasma_energy_over_polarisations_eV": 5.67, "polarisation_of_plasmon_and_onset": "along c", "lowest_plasmon_eV": 14.85, "interband_onset_eV": null, "reflectance_percent": {"450 nm": 79, "550 nm": 77, "633 nm": 78, "650 nm": 79}, "permittivity_at_633_nm": {"ε1": -28, "ε2": 36}, "interband_ε2": {"0.5 eV": 145, "0.75 eV": 89, "1 eV": 87, "1.25 eV": 88, "1.5 eV": 59, "2 eV": 35, "3 eV": 14, "5 eV": 4.6}, "plasmonic_quality_−ε1/ε2_at_633_nm": 0.77, "colour_CIELAB": {"L*": 90, "a*": 0, "b*": -1, "C*": 1}, "sunlight_absorbed_by_an_opaque_piece_percent": 21, "daylight_through_a_10_nm_film_percent": 9, "width_of_hyperbolic_range_eV": 0.0, "absorption_of_a_small_sphere_in_water_um2_per_um3": {"400 to 700 nm": 6.4, "700 to 1350 nm": 1.7}, "mean_interband_ε2_from_800_to_2500_nm": 89}, "structure": {"cell": {"a": 6.85, "c": 3.925}, "sites": [["Pd", "1a", 0, 0, 0], ["Ga", "3f", 0.383, 0, 0], ["Ga", "3g", 0.7446, 0, 0.5], ["Ge", "2d", "1/3", "2/3", 0.5]], "relaxed_in": "r²SCAN", "starting_structure": "a calculated one from the Open Quantum Materials Database"}, "ground_state": {"method": "r²SCAN", "program": "dft", "energy_above_hull_meV_per_atom": 147, "magnetic_order": "none"}, "notes_on_the_results": {"notes": ["The free electrons' plasma energy is 6.10 eV (5.7 across c and 6.9 along c). The plasmon is given for light polarised along c, where the crystal conducts best. With the transitions between bands, the lowest plasmon lies at 14.85 eV, where that polarisation's ε₁ rises through zero and ε₂, with the free electrons' part, is 0.27.", "For light polarised along c, the ε₂ of the transitions between bands is already over 1 at 0.3 eV, the lowest energy that is looked at, so no onset is given. A clear window, in which it stays under 1 just above the plasmon, is looked for only where the plasmon lies under 5 eV.", "The absorption of a small sphere of it in water has no strong, clear peak between 0.5 and 5 eV, but rises to 60 μm² per μm³ by 5 eV. The sphere's plasmon needs ε₁ near −3.5 and a small ε₂.", "From 0.91 eV to 1.09 eV, ε₁ is negative for one polarisation and positive for another. But to count as hyperbolic it has to be larger in size than ε₂ in both, and no such range is 0.05 eV wide. Within that stretch it comes nearest at 1.00 eV, where ε is 4.6 + 95i across c and −50 + 83i along c."]}, "run_times": {"this_property": ["r²SCAN single point with independent-particle optics (9 atoms, 539 k-points, 116 bands, k·p interpolation between the k-points): 74 s on 4 vCPUs (AMD EPYC)."]}}